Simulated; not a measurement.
{"formula": "SrBiF7", "space_group": "P2_1/m", "property": "lattice thermal conductivity", "of": {"temperature_K": 600}, "method": {"name": "the phonons' Boltzmann equation with three-phonon, four-phonon and isotope scattering, and wave-like tunnelling between branches, on forces from r²SCAN", "program": "The DFT code, phono3py 4.13 and FourPhonon 1.3, with our own scripts for the force constants", "known_error": "In our tests near 300 K, some in PBEsol, crystals that were too anharmonic for this method or had imaginary modes came out at 0.3 to 4 times the measured value."}, "notes": ["The crystal is taken as perfectly ordered, and any mixing of its elements on one kind of site, as in a solid solution, would usually lower the conductivity, and greatly if their masses differ widely.", "An element's sites are numbered in the order in which the structure lists them.", "Wavevectors q are in the reciprocal axes of the conventional cell.", "The vibrations are calculated without spin–orbit coupling, which can shift them with such heavy atoms.", "The remaining notes are on the crystal's structure and ground state.", "The gap of a halide in r²SCAN is typically 25 to 35% too narrow, by our tests."], "caution": "Some of these results are doubtful; see the notes after them.", "structure": {"cell": {"a": 4.922, "b": 7.392, "c": 6.813, "beta": 94.42}, "sites": [["Sr", "2e", 0.0373, 0.25, 0.3135], ["Bi", "2e", 0.4637, 0.25, 0.7824], ["F", "2e", 0.1445, 0.25, 0.9541], ["F", "2e", 0.5956, 0.25, 0.5014], ["F", "2e", 0.6415, 0.25, 0.068], ["F", "4f", 0.1884, 0.0728, 0.6334], ["F", "4f", 0.3121, 0.5202, 0.2051]], "relaxed_in": "r²SCAN", "starting_structure": "a guess, made by putting other elements into another crystal's structure, and relaxing or resizing it with learned potentials"}, "values": {"conductivity_W_per_m_K": null}, "ground_state": {"method": "r²SCAN", "program": "dft", "energy_above_hull_meV_per_atom": 0, "magnetic_order": "none"}, "notes_on_the_results": {"notes": ["The conductivity isn't settled, since at 600 K the calculated widths of its phonons are on average 15.4% of their frequencies, counting none as over 100%, and we trust this perturbation theory only up to 8%. Without four-phonon scattering, whose calculated rates are unsure once they are so high, the mean width would be 8.7%. The fitted force constants give no imaginary phonon.", "The solution itself came to 0.67 W/(m K), as a mean over directions. That and the figures below may be far off, and count as no values. In our tests, crystals that were too anharmonic mostly came out at 0.4 to 0.9 times their measured conductivities, but CuI at 4 times. The force constants were fitted to the forces in 78 randomly displaced supercells, with Born charges found by perturbation theory with r²SCAN.", "By direction, the solution came to 0.61 W/(m K) along a, 0.63 along b and 0.76 along c.", "The heat capacity is 2.89 MJ/(m³ K). In displacements as large as classical thermal motion's, the cubic forces are 24% of the harmonic ones. The strongest bonds set that figure, which says little of a loosely held atom. Over all the modes, most of which carry little heat, the phonons' widths are on average 15.4% of their frequencies, and would be 8.7% without four-phonon scattering. Four-phonon collisions make 34% of the scattering of those that carry the heat.", "Half of the heat is carried by phonons below 52 cm⁻¹, and nine tenths below 304, in a spectrum that reaches 570 and whose widest gap runs from 334 to 402. Half is carried by free paths of over 0.82 nm, in modes that hold 1.9% of the heat capacity. Half is carried by phonons that are faster than 1.6 km/s, and half by those that live longer than 0.55 ps. These medians follow whichever modes still carry the heat, so more scattering can raise them.", "By frequency, in steps of 50 cm⁻¹ from zero, the shares of the heat are 49, 20, 8, 2, 5, 5, 2, 0, 2 and 4%, with 4% above 500. By branch, counted from the lowest at each wavevector, the first 6 carry 21, 18, 9, 10, 4 and 3%, and the other 48 together 35%.", "These are the 8 modes with the largest shares of the heat on this mesh of 441 wavevectors, each with its number of equivalent wavevectors, its frequency, speed and lifetime, and their joint share: branch 1 at q = (1/9, 0, −1/7), ×2, 20 cm⁻¹, 2.2 km/s, 9.5 ps, 2.7%; branch 2 at q = (1/9, 0, 0), ×2, 20 cm⁻¹, 2.8 km/s, 4.4 ps, 2.4%; branch 2 at q = (0, 0, 1/7), ×2, 18 cm⁻¹, 2.6 km/s, 5.3 ps, 2.4%; branch 3 at q = (0, 0, 1/7), ×2, 28 cm⁻¹, 3.8 km/s, 2.4 ps, 2.1%; branch 1 at q = (0, 1/7, 0), ×2, 12 cm⁻¹, 1.9 km/s, 8.5 ps, 1.7%; branch 2 at q = (1/9, 0, 1/7), ×2, 23 cm⁻¹, 2.1 km/s, 6.8 ps, 1.6%; branch 1 at q = (1/9, 0, 0), ×2, 16 cm⁻¹, 2.1 km/s, 4.7 ps, 1.4%; branch 1 at q = (1/9, 1/7, −1/7), ×4, 23 cm⁻¹, 2.1 km/s, 3.0 ps, 1.3%. The modes nearest Γ also stand for the longer waves that the mesh misses, so their shares, and those of the lowest frequencies, depend on the mesh. The four-phonon rates are sampled at random, so the lifetime and share of a mode that is scattered mostly that way can be far off.", "It would be 24% higher without four-phonon scattering, the same with one isotope of each element, and the same by relaxation times, which treat every collision as resisting the flow. Tunnelling between modes gives 67% of it, or 0.45 W/(m K), which is left out of the shares of the heat above. Our own correction for the longest sound waves, which phono3py's mesh samples poorly, gives 4% of the conductivity. In grains of 100 nm, whose walls scatter every phonon, it is 0.66 W/(m K), or 99% as much. That includes 0.45 W/(m K) of tunnelling, which was calculated again with the walls' scattering added to the modes' widths. Of the heat in those grains, tunnelling aside, half is carried below 54 cm⁻¹ and nine tenths below 308, and the lowest three branches carry 46%. With tunnelling, the conductivity within such a grain is 0.60 W/(m K) along a, 0.62 along b and 0.74 along c. Tunnelling isn't calculated again for the mean values without four-phonon scattering and with one isotope of each element, but is held at 0.45 W/(m K).", "By the fitted force constants, the lowest optical mode at Γ is 26 cm⁻¹, with 87% of its kinetic energy on F (38% on F5 and 25% on F3); and the lowest mode of the waves that double the cell, at q = (1/2, 1/2, 1/2), is 37 cm⁻¹, with 61% of its kinetic energy on F (24% on F5 and 16% on F3), 25% on Bi and 14% on Sr. Under 40 cm⁻¹ the fit can be off by tens of cm⁻¹, and can hide a weak instability. A mode can be low because its atoms are heavy, so these shares needn't show which atom is held most loosely.", "At 600 K its phonons are strongly damped. Heat then also shifts their frequencies, which is left out, and can change the value by a third or more.", "A separate calculation of its harmonic spectrum, by frozen waves, found no imaginary mode at its own wavevectors."]}, "run_times": {"this_property": ["Drawing of randomly displaced supercells: 3 s on 4 vCPUs (AMD EPYC).", "r²SCAN single point, 76 runs: from 6 s (54 atoms, 2×2×2 k-mesh) to 22 s (90 atoms, 2×2×2 k-mesh) on 16 vCPUs (AMD EPYC), summing to 15 min.", "r²SCAN single point, 6 runs (54 atoms): from 15 s (4 k-points) to 21 s (6 k-points) on 4 vCPUs (AMD EPYC), summing to 1.8 min.", "r²SCAN DFPT permittivity and Born charges with their ground state (18 atoms, 60 k-points, further k-points of its own for the field's response): 17 s on 16 vCPUs (AMD EPYC).", "phono3py and FourPhonon, phonon Boltzmann transport with three-phonon scattering and randomly sampled four-phonon processes, after a fit of force constants to given forces (18 atoms, 441 three-phonon q-points): 5.7 min on 16 vCPUs (AMD EPYC).", "Together these used 5.8 vCPU-hours."]}}